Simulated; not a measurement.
{"formula": "Mg4AgGa2", "space_group": "Cmmm", "property": "electric field gradients and quadrupole couplings", "method": {"name": "r²SCAN", "program": "dft", "known_error": "In our tests on 74 crystals, 83 quadrupole couplings of various elements lay typically 10% from the measured ones, and within 25% four times in five, though small ones can be far off."}, "notes": ["The gradients are for atoms at rest. Vzz is the tensor's principal value of largest size. A coupling is the size of eQVzz/h, for the isotope's tabulated quadrupole moment Q (Stone, IAEA, INDC(NDS)-0833, 2021). A site's number counts its element's sites in the structure's order."], "caution": "Some of these results are doubtful; see the notes after them.", "values": {"sites": {"Mg1": {"Vzz_1e21_V_per_m2": 1.6, "asymmetry": 0.28, "isotope": "25Mg", "quadrupole_coupling_size_MHz": 7.69, "highest_NQR_line_MHz": 2.27}, "Mg2": {"Vzz_1e21_V_per_m2": -0.65, "asymmetry": 0.7, "isotope": "25Mg", "quadrupole_coupling_size_MHz": 3.14, "highest_NQR_line_MHz": 0.871}, "Ag": {"Vzz_1e21_V_per_m2": 0.98, "asymmetry": 0.61}, "Ga": {"Vzz_1e21_V_per_m2": 2.37, "asymmetry": 0.36, "Vzz_axis": "along a", "isotope": "69Ga", "quadrupole_coupling_size_MHz": 9.78, "highest_NQR_line_MHz": 5.0}}}, "structure": {"cell": {"a": 7.035, "b": 8.922, "c": 4.46}, "sites": [["Mg", "4e", 0.25, 0.25, 0], ["Mg", "4h", 0.2777, 0, 0.5], ["Ag", "2a", 0, 0, 0], ["Ga", "4j", 0, 0.2322, 0.5]], "relaxed_in": "r²SCAN", "starting_structure": "a calculated one from the Alexandria database"}, "ground_state": {"method": "r²SCAN", "program": "dft", "energy_above_hull_meV_per_atom": 63, "magnetic_order": "none"}, "notes_on_the_results": {"notes": ["At Ga, a coarser mesh of k-points changes the gradient by 7%.", "By Löwdin's projections, Ga's p orbital along the axis of Vzz holds 1.00 electrons, and the two across it 1.19 each on average. These counts move charge from anions to cations, so they compare only between sites with like neighbours, and to about 0.03 electron. In our tests an imbalance of under 0.2 electron followed the gradient poorly.", "At Mg1, Mg2 and Ag, a coarser mesh of k-points may change the gradient by up to a quarter, or by 0.04 × 10²¹ V/m² where it is small."]}, "run_times": {"this_property": ["r²SCAN single point with electric field gradients, 2 runs (7 atoms): 9 s (1,296 k-points) and 15 s (2,880 k-points) on 16 vCPUs (AMD EPYC).", "r²SCAN single point (7 atoms, 648 k-points): 21 s on 4 vCPUs (AMD EPYC).", "Together these used 7.8 vCPU-minutes."]}}